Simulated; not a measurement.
{"formula": "Ag3Te2", "space_group": "P-42_1m", "property": "orbital make-up of the electronic states", "method": {"name": "r²SCAN+rVV10, with Löwdin's projections of the states", "program": "our DFT code", "known_error": "In our tests on 61 crystals, our DFT code and VASP agreed within 0.05 eV on a centre and 1 point on a share nine times in ten, but another choice of orbitals often changes a share by 10 to 60% of itself, and typically moves a centre by 0.1 eV, or by 0.3 for an early metal's d and 0.7 for a metal's p."}, "notes": ["Our DFT code projects the states on free atoms' orbitals, made orthogonal by Löwdin's method, and our own script averages over energy, so counts and shares are approximate.", "A shell's centre is the mean energy of the middle 80% of its filled states, over all its element's atoms, and its marks are the means around their 10% and 90% points. Its count includes its share of the bonds, so a formally empty shell has one too.", "Energies are from the Fermi level, and states are counted down to −12 eV, or −17 for Te 5s and Te 5p. A shell may have gaps between its marks, so its centre is a mean and needn't be a level. Weight in a distant band can pull a mark far out, and the centre too.", "Densities of states are of both spins, and are converged to about 5%, except beside narrow peaks and in dips. Those at the Fermi level are averaged over about 0.1 eV, so beside a steep edge they take in its tail.", "The rest of the states lies in shells that aren't named, such as most elements' outer s, or in no orbital, as between the atoms. Most metals' empty p shells aren't projected on, so their neighbours' counts and shares take in part of that weight.", "These states are calculated without spin–orbit coupling, which would split Te 5p."], "values": {"filled_shells": {"Ag 4d": {"electrons_per_atom": 9.8, "centre_eV": -4.4, "lower_mark_eV": -5.4, "upper_mark_eV": -3.0}, "Te 5s": {"electrons_per_atom": 1.9, "centre_eV": -11.39, "lower_mark_eV": -11.8, "upper_mark_eV": -7.0}, "Te 5p": {"electrons_per_atom": 4.6, "centre_eV": -2.76, "lower_mark_eV": -5.5, "upper_mark_eV": -0.4}}, "states_at_the_fermi_level_per_eV_per_atom": 0.74, "mean_states_per_eV_per_atom_in_ranges_from_the_fermi_level": {"−1.5 to 0 eV": 0.6, "−0.3 to 0 eV": 0.7, "0 to 0.3 eV": 0.58, "0 to 1.5 eV": 0.14}, "shares_at_the_fermi_level_percent": {"Te 5p": 74, "Ag 4d": 21, "Te 5s": 1, "the rest": 4}, "states_at_the_fermi_level_per_eV_per_atom_of_its_element": {"Ag 4d": 0.26, "Te 5s": 0.01, "Te 5p": 1.38}}, "structure": {"cell": {"a": 6.953, "c": 5.267}, "sites": [["Ag", "2a", 0, 0, 0], ["Ag", "4e", 0.1479, 0.6479, 0.2252], ["Te", "4e", 0.2535, 0.7535, 0.721]], "relaxed_in": "r²SCAN+rVV10", "starting_structure": "a calculated one, made by putting other elements into a structure from the Materials Project or the Crystallography Open Database and relaxing it with the learned potential PET-OMat"}, "ground_state": {"method": "r²SCAN+rVV10", "program": "our DFT code", "energy_above_hull_meV_per_atom": 37, "magnetic_order": "none"}, "notes_on_the_results": {"notes": ["Within 1.5 eV of the Fermi level the density of states, per eV and atom and averaged over about 0.1 eV, is highest (0.77) at +0.05 eV. It stays above half of that from −0.33 to +0.23 eV. Unaveraged, it is under 0.002, as in a gap or a very light band, from about +0.63 to +1.08 eV."]}, "run_times": {"this_property": ["Our DFT code, r²SCAN+rVV10 single point with density of states (10 atoms, 175 k-points, 1,300-point k-mesh for the density of states): 44 s on 16 vCPUs (AMD EPYC)."]}}